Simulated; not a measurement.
{"formula": "Na6ZnSi2", "space_group": "C2/m", "property": "orbital make-up of the electronic states", "method": {"name": "r²SCAN, with Löwdin's projections of the states", "program": "our DFT code", "known_error": "In our tests on 61 crystals, our DFT code and VASP agreed within 0.05 eV on a centre and 1 point on a share nine times in ten, but another choice of orbitals often changes a share by 10 to 60% of itself, and typically moves a centre by 0.1 eV, or by 0.3 for an early metal's d and 0.7 for a metal's p."}, "notes": ["Our DFT code projects the states on free atoms' orbitals, made orthogonal by Löwdin's method, and our own script averages over energy, so counts and shares are approximate.", "A shell's centre is the mean energy of the middle 80% of its filled states, over all its element's atoms, and its marks are the means around their 10% and 90% points. Its count includes its share of the bonds, so a formally empty shell has one too.", "In our tests against measurement (in arXiv:1505.05245 and arXiv:2007.11150), r²SCAN put the d states of Zn and Cd 1.6 to 3.2 eV too high.", "Energies are from the valence-band top, and states are counted down to −17 eV. A shell may have gaps between its marks, so its centre is a mean and needn't be a level. Weight in a distant band can pull a mark far out, and the centre too.", "The shares of the highest filled and the lowest empty state are means over any states that are degenerate with them. Those within 0.3 eV can differ, since a flatter band nearby can outweigh that state."], "caution": "Some of these results are doubtful; see the notes after them.", "structure": {"cell": {"a": 9.617, "b": 5.186, "c": 8.901, "beta": 99.91}, "sites": [["Na", "4i", 0.1775, 0, 0.5823], ["Na", "4i", 0.2917, 0, 0.9234], ["Na", "4i", 0.4659, 0, 0.2701], ["Zn", "2a", 0, 0, 0], ["Si", "4i", 0.14, 0, 0.2422]], "relaxed_in": "r²SCAN", "starting_structure": "a calculated one from the Alexandria database"}, "values": {"filled_shells": {"Zn 3d": {"electrons_per_atom": 10.0, "centre_eV": -7.49, "lower_mark_eV": -8.0, "upper_mark_eV": -7.2}, "Si 3p": {"electrons_per_atom": 4.1, "centre_eV": -1.5, "lower_mark_eV": -3.3, "upper_mark_eV": -0.6}}, "shares_within_0.3_eV_of_the_valence_band_top_percent": {"Si 3p": 92, "Zn 3d": 1, "the rest": 7}, "shares_within_0.3_eV_of_the_conduction_band_bottom_percent": {"Si 3p": 11, "the rest": 89}, "shares_of_the_highest_filled_state_percent": {"Si 3p": 95, "Zn 3d": 1, "the rest": 4}, "shares_of_the_lowest_empty_state_percent": {"Si 3p": 1, "the rest": 99}}, "ground_state": {"method": "r²SCAN", "program": "our DFT code", "energy_above_hull_meV_per_atom": 15, "magnetic_order": "none"}, "notes_on_the_results": {"notes": ["The rest of the states lies in shells that aren't named, such as most elements' outer s, or in no orbital, as between the atoms. At the conduction-band bottom it is so large that the named shells are a poor description. Most metals' empty p shells aren't projected on, so their neighbours' counts and shares take in part of that weight.", "The remaining notes are on the crystal's structure and ground state.", "In r²SCAN, a gap as narrow as this crystal's is often half the real one, or less."]}, "run_times": {"this_property": ["Our DFT code, r²SCAN single point with density of states (9 atoms, 196 k-points, 1,008-point k-mesh for the density of states): 27 s on 16 vCPUs (Intel Xeon)."]}}